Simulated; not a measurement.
{"formula": "LuGaO3", "space_group": "P6_3/mmc", "property": "Seebeck coefficient against doping and temperature", "of": {"carriers": "electrons"}, "method": {"name": "Boltzmann equation at a constant relaxation time, on r²SCAN's bands with spin–orbit coupling", "program": "The DFT code and BoltzTraP2 26.3.1", "known_error": "In our only tests with gaps over 1 eV in r²SCAN, on three oxides and TiCoSb, whose gaps reach 2.2 eV, it fell short of all 14 measured coefficients, typically by a third."}, "notes": ["BoltzTraP2 interpolated the bands from 72 k-points that symmetry leaves distinct, and misses further points near the edges by about 2 meV.", "Each mass is that of one parabolic band with as many electrons and the same conductivity or Seebeck coefficient.", "The values without an axis are for grains of all orientations side by side.", "While one sign of carrier conducts, the coefficient depends on how the relaxation time changes with energy, and not on its length. The second set of values has scattering in proportion to the density of states, which in doped crystals missed measurements by more, nearly always falling short, and sometimes had the wrong sign.", "The highest power factor is sought among the dopings of 10¹⁷ to 10²¹ per cm³ that give the coefficient the carriers' own sign, and leave the Fermi level within 0.5 eV of the gap.", "Doping only moves the Fermi level in the static crystal's bands, which is crude at 10²¹ per cm³. Phonon drag and polarons are left out, and whether the crystal can be so doped or so heated isn't calculated.", "The remaining notes are on the crystal's structure and ground state.", "Another structure of this formula, one from the Materials Project in space group P6_3cm, lies 23 meV per atom below the crystal.", "The gap in r²SCAN is typically 20 to 30% too narrow, by our tests."], "caution": "Some of these results are doubtful; see the notes after them.", "structure": {"cell": {"a": 3.432, "c": 11.675}, "sites": [["Lu", "2a", 0, 0, 0], ["Ga", "2c", "1/3", "2/3", 0.25], ["O", "2b", 0, 0, 0.25], ["O", "4f", "1/3", "2/3", 0.087]], "relaxed_in": "r²SCAN", "starting_structure": "a calculated one from the Alexandria database"}, "values": {"net_doping_per_cm3": [1e+18, 1e+19, 1e+20, 1e+21], "seebeck_coefficient_microvolt_per_K": {"300 K": [-354, -168, -50, null], "600 K": [-445, -252, -97, null], "900 K": [-501, -306, -134, null]}, "seebeck_coefficient_with_scattering_by_density_of_states_microvolt_per_K": {"300 K": [-305, -128, -27, null], "600 K": [-393, -202, -61, null], "900 K": [-446, -252, -91, null]}, "seebeck_coefficient_by_axis_microvolt_per_K": {"a": {"300 K": [-354, -169, -51, null], "600 K": [-446, -253, -96, null], "900 K": [-502, -307, -133, null]}, "c": {"300 K": [-355, -167, -47, null], "600 K": [-441, -247, -97, null], "900 K": [-499, -304, -136, null]}}, "conductivity_over_relaxation_time_1e18_per_ohm_m_s": {"300 K": [0.081, 0.81, 7.1, null], "600 K": [0.078, 0.77, 7.1, null], "900 K": [0.074, 0.74, 7.0, null]}, "conductivity_over_relaxation_time_by_axis_1e18_per_ohm_m_s": {"a": {"300 K": [0.083, 0.82, 7.5, null], "600 K": [0.079, 0.79, 7.4, null], "900 K": [0.077, 0.76, 7.3, null]}, "c": {"300 K": [0.079, 0.79, 6.3, null], "600 K": [0.074, 0.73, 6.4, null], "900 K": [0.07, 0.69, 6.4, null]}}, "fermi_level_above_the_conduction_band_bottom_eV": {"300 K": [-0.04, 0.04, 0.22, null], "600 K": [-0.14, -0.01, 0.2, null], "900 K": [-0.26, -0.07, 0.18, null]}, "conductivity_mass_in_electron_masses": {"300 K": [0.35, 0.35, 0.4, null], "600 K": [0.36, 0.37, 0.4, null], "900 K": [0.38, 0.38, 0.4, null]}, "seebeck_mass_in_electron_masses": {"300 K": [0.34, 0.34, 0.36, null], "600 K": [0.34, 0.34, 0.37, null], "900 K": [0.35, 0.36, 0.38, null]}, "highest_power_factor_over_relaxation_time_1e10_W_per_m_K2_s": {"300 K": 2.3, "600 K": 6.6, "900 K": 13}, "doping_at_that_power_factor_per_cm3": {"300 K": 2e+19, "600 K": 6e+19, "900 K": 1e+20}, "seebeck_coefficient_at_that_power_factor_microvolt_per_K": {"300 K": -139, "600 K": -120, "900 K": -123}, "gap_of_these_bands_eV": 2.94}, "ground_state": {"method": "r²SCAN", "program": "dft", "energy_above_hull_meV_per_atom": 36, "magnetic_order": "none"}, "notes_on_the_results": {"notes": ["The bands have a gap of 2.94 eV, against a gap of 3.01 eV without spin–orbit coupling.", "Within 0.3 eV of their bottom, the conduction bands have minima at Γ (one valley).", "A null Seebeck coefficient at one doping is where the Fermi level would lie over 0.5 eV beyond the gap, which wasn't calculated."]}, "run_times": {"this_property": ["r²SCAN+SOC single point with band energies, 2 runs (10 atoms, 98 k-points): 11 s (bands at 48 k-points) and 11 s (bands at 61 k-points) on 16 vCPUs (AMD EPYC).", "r²SCAN+SOC single point with band energies (10 atoms, 98 k-points, bands at 3 k-points): 12 s on 4 vCPUs (AMD EPYC).", "BoltzTraP2, band interpolation and Boltzmann transport (10 atoms, 12 bands, 72 irreducible k-points): 8 s on 4 vCPUs (AMD EPYC).", "BoltzTraP2, band interpolation and search for valleys (10 atoms, 12 bands, 72 irreducible k-points): 4 s on 4 vCPUs (AMD EPYC).", "Together these used 7.5 vCPU-minutes."]}}